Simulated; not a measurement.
{"formula": "Pd15AuSn4", "space_group": "P4/mmm", "property": "optical response and colour of a metal", "method": {"name": "r²SCAN", "program": "dft", "known_error": "In our tests on 21 metals, its reflectance near 633 nm missed the measured one by 4 percentage points in the median, but by 19 to 28 in copper, TiN and AuAl₂, and in an earlier test by 38 in VN."}, "notes": ["The spectrum is that of independent particles, without local fields or spin–orbit coupling. The free electrons' damping isn't calculated, but taken as 0.1 eV. The transitions between bands are smeared by 0.1 eV, and their lifetimes, which would smooth peaks and dips, are left out.", "A reflectance is a flat surface's at normal incidence, and the colour is that of its mirror reflection in daylight. They and ε are means over polarisations. The film is free-standing and has that mean ε, and the sunlight is AM1.5G. The sphere is far smaller than the wavelength, and a value for a range is a mean over photon energy.", "The lowest plasmon is taken as the first energy at which ε₁ rises through zero with an ε₂ under 2, or under 5 if that zero is sharp."], "structure": {"cell": {"a": 4.002, "c": 19.884}, "sites": [["Pd", "1a", 0, 0, 0], ["Pd", "2e", 0, 0.5, 0.5], ["Pd", "2g", 0, 0, 0.2001], ["Pd", "2g", 0, 0, 0.3996], ["Pd", "4i", 0, 0.5, 0.1003], ["Pd", "4i", 0, 0.5, 0.299], ["Au", "1c", 0.5, 0.5, 0], ["Sn", "2h", 0.5, 0.5, 0.1967], ["Sn", "2h", 0.5, 0.5, 0.3992]], "relaxed_in": "r²SCAN", "starting_structure": "a calculated one from the Alexandria database"}, "values": {"unscreened_plasma_energy_of_free_electrons_eV": 2.57, "least_unscreened_plasma_energy_over_polarisations_eV": 2.01, "polarisation_of_plasmon_and_onset": "across c", "lowest_plasmon_eV": null, "interband_onset_eV": null, "reflectance_percent": {"450 nm": 60, "550 nm": 65, "633 nm": 64, "650 nm": 64}, "permittivity_at_633_nm": {"ε1": -7.3, "ε2": 28}, "interband_ε2": {"0.5 eV": 104, "0.75 eV": 66, "1 eV": 47, "1.25 eV": 46, "1.5 eV": 34, "2 eV": 27, "3 eV": 12, "5 eV": 5.6}, "plasmonic_quality_−ε1/ε2_at_633_nm": 0.26, "colour_CIELAB": {"L*": 84, "a*": -2, "b*": 4, "C*": 4}, "sunlight_absorbed_by_an_opaque_piece_percent": 35, "daylight_through_a_10_nm_film_percent": 18, "width_of_hyperbolic_range_eV": 0.0, "absorption_of_a_small_sphere_in_water_um2_per_um3": {"400 to 700 nm": 15, "700 to 1350 nm": 3.7}, "mean_interband_ε2_from_800_to_2500_nm": 56}, "ground_state": {"method": "r²SCAN", "program": "dft", "energy_above_hull_meV_per_atom": 18, "magnetic_order": "none"}, "notes_on_the_results": {"notes": ["The free electrons' plasma energy is 2.57 eV (2.8 across c and 2.0 along c). The plasmon is given for light polarised across c, where the crystal conducts best. That polarisation's ε₁ first rises through zero at 0.34 eV, but with an ε₂ of 90 that is too damped to count as a plasmon. That polarisation has no plasmon up to 24 eV.", "For light polarised across c, the ε₂ of the transitions between bands is already over 1 at 0.3 eV, the lowest energy that is looked at, so no onset is given.", "The absorption of a small sphere of it in water has no strong, clear peak between 0.5 and 5 eV, but rises to 81 μm² per μm³ by 5 eV. The sphere's plasmon needs ε₁ near −3.5 and a small ε₂.", "From 0.65 eV to 0.85 eV, ε₁ is negative for one polarisation and positive for another, and that is the widest of several such stretches. But to count as hyperbolic it has to be larger in size than ε₂ in both, and no such range is 0.05 eV wide. Within that stretch it comes nearest at 0.72 eV, where ε is −12 + 72i across c and 7.0 + 71i along c."]}, "run_times": {"this_property": ["r²SCAN single point with independent-particle optics (20 atoms, 256 k-points, 128-point k-mesh for the optics, 345 bands, k·p interpolation between the k-points): 1.9 min on 16 vCPUs (Intel Xeon)."]}}